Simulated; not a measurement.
{"formula": "CaGd4ON4", "space_group": "I4/m", "property": "band gap", "method": {"name": "HSE06, without phonons or spin–orbit coupling", "program": "dft", "known_error": "In our tests on 27 semiconductors to which it gave under 1 eV, HSE06 missed the measured gap by 0.2 eV on average."}, "notes": ["The least direct gap is taken within one spin.", "HSE06's band edges were sought on its k-mesh, at points where the ground state's bands lie at or near their edges, and where its own levels pointed to a narrower gap. So a place that symmetry doesn't fix is usually taken from those bands, and is only rough.", "HSE06 with spin–orbit coupling isn't set up here for magnets.", "Coordinates of k are in the reciprocal axes of the conventional cell.", "The remaining notes are on the crystal's structure and ground state.", "r²SCAN can choose the wrong magnetic order, or give one to a crystal that really has none."], "caution": "The crystal's structure or ground state is in some doubt; see the notes after the results.", "structure": {"cell": {"a": 7.84, "c": 4.945}, "sites": [["Ca", "2a", 0, 0, 0], ["Gd", "8h", 0.1969, 0.3969, 0], ["O", "2b", 0, 0, 0.5], ["N", "8h", 0.1033, 0.6927, 0]], "relaxed_in": "r²SCAN", "starting_structure": "a calculated one, made by putting other elements into a structure from the Materials Project or the Crystallography Open Database and relaxing it with the learned potential PET-OMat"}, "values": {"band_gap_eV": 0.74, "gap_type": "indirect", "valence_top_at": "Γ", "conduction_bottom_at": "zone-boundary point k = (0.5, 0.5, 0)", "least_direct_gap_eV": 1.13, "least_direct_gap_at": "near k = (0.5, 0.33, 0)", "band_gap_with_spin_orbit_eV": null}, "ground_state": {"method": "r²SCAN", "program": "dft", "energy_above_hull_meV_per_atom": 36, "band_gap_eV": 0.21, "magnetic_order": "ferromagnetic"}, "notes_on_the_results": {"notes": ["Both edges belong to the majority spin.", "The remaining notes are on the crystal's structure and ground state.", "The gap depends on the magnetic order: on the k-points of the final runs in r²SCAN, an order with opposed spins at +2.3 meV per Gd has a gap about 0.4 eV wider than the given order's."]}, "run_times": {"this_property": ["HSE06 single point with band energies, 2 runs (10 atoms, 45 k-points, bands at 7 k-points, spin-polarised): 16 to 20 s each on 16 vCPUs (AMD EPYC 9R45).", "PBEsol+U single point, 2 runs (10 atoms, 3×3×3 k-mesh, spin-polarised): 7 s each on 4 vCPUs.", "PBEsol+U search for the lowest filling of the orbitals (10 atoms, 3×3×3 k-mesh, spin-polarised, light settings): 9 s on 4 vCPUs (AMD EPYC 9R45).", "Together these used 11 vCPU-minutes."]}}